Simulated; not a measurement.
{"formula": "LaYSb2O8", "space_group": "I-4", "property": "spin–orbit splittings at the band edges", "method": {"name": "r²SCAN with spin–orbit coupling", "program": "dft", "known_error": "In our tests on 11 semiconductors with no atom heavier than tellurium, r²SCAN's split-off energies were typically 5% under the measured ones (in Carrier and Wei, arXiv:cond-mat/0403409), while its gaps are usually too narrow, and its spin splittings have had only one test against measurement (Sakano et al., arXiv:1205.3005)."}, "notes": ["The bands, and so the gap, were made self-consistent with spin–orbit coupling, with no atom moved.", "Coordinates of k are in the reciprocal axes of the conventional cell.", "The remaining notes are on the crystal's structure and ground state.", "The gap in r²SCAN is typically 20 to 30% too narrow, by our tests."], "structure": {"cell": {"a": 5.32, "c": 11.421}, "sites": [["La", "2a", 0, 0, 0], ["Y", "2c", 0, 0.5, 0.25], ["Sb", "2b", 0, 0, 0.5], ["Sb", "2d", 0, 0.5, 0.75], ["O", "8g", 0.1637, 0.2512, 0.4104], ["O", "8g", 0.1811, 0.7484, 0.8335]], "relaxed_in": "r²SCAN", "starting_structure": "a calculated one from the Alexandria database"}, "values": {"r²SCAN_gap_without_the_coupling_eV": 3.33, "r²SCAN_gap_with_the_coupling_eV": 3.31, "valence_top_at": "near k = (0.56, 0.06, 0)", "conduction_bottom_at": "Γ", "valence_spin_splitting_meV": 31, "conduction_spin_splitting_meV": 0, "conduction_spin_splitting_coefficient_α_eV_Å": "under 0.05"}, "ground_state": {"method": "r²SCAN", "program": "dft", "energy_above_hull_meV_per_atom": 69, "magnetic_order": "none"}, "notes_on_the_results": {"notes": ["Without the coupling, neither edge is a threefold level that lies clear of the other bands, so no split-off energy is given.", "Spins at the valence edge: the band's two branches lie 31 meV apart. The edge is a valley away from the k-points at which time reversal makes them meet, so it has no linear coefficient.", "Spins at the conduction edge: the band's two branches lie within 1 meV of each other. Near Γ they have no splitting that is linear in k, or one with a coefficient under 0.05 eV Å."]}, "run_times": {"this_property": ["r²SCAN+SOC single point with band energies (12 atoms, 75 k-points, with a search for the band edges over many further k-points): 30 s on 16 vCPUs (AMD EPYC)."]}}